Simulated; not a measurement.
{"formula": "Cs2KRh(CN)6", "space_group": "P2_1/c", "property": "Seebeck coefficient against doping and temperature", "of": {"carriers": "electrons"}, "method": {"name": "Boltzmann equation at a constant relaxation time, on HSE06's bands with spin–orbit coupling, as our own script fitted them to its levels and r²SCAN's", "program": "The DFT code and BoltzTraP2 26.3.1", "known_error": "In our only tests with gaps over 1 eV in r²SCAN, on three oxides and TiCoSb, whose gaps reach 2.2 eV, it fell short of all 14 measured coefficients, typically by a third. Our checks add no k-points between the lines that a note describes, so a value can occasionally be off by several times what they show, above all where many bands cross near an edge, as in a supercell."}, "notes": ["Each mass is that of one parabolic band with as many electrons and the same conductivity or Seebeck coefficient.", "The values without an axis are for grains of all orientations side by side. In so low a symmetry the axes are the conductivity's principal ones, which are found anew at each doping and temperature.", "While one sign of carrier conducts, the coefficient depends on how the relaxation time changes with energy, and not on its length. The second set of values has scattering in proportion to the density of states, which in doped crystals missed measurements by more, nearly always falling short, and sometimes had the wrong sign.", "The highest power factor is sought among the dopings of 10¹⁷ to 10²¹ per cm³ that give the coefficient the carriers' own sign, and leave the Fermi level within 0.5 eV of the gap.", "Doping only moves the Fermi level in the static crystal's bands, which is crude at 10²¹ per cm³. Phonon drag and polarons are left out, and whether the crystal can be so doped or so heated isn't calculated.", "The remaining notes are on the crystal's structure and ground state.", "The gap in r²SCAN is typically 20 to 30% too narrow, by our tests."], "caution": "Some of these results are doubtful; see the notes after them.", "structure": {"cell": {"a": 7.743, "b": 8.266, "c": 13.511, "beta": 124.11}, "sites": [["Cs", "4e", 0.2218, 0.0742, 0.7473], ["K", "2a", 0, 0, 0], ["Rh", "2d", 0.5, 0, 0.5], ["C", "4e", 0.2539, 0.1312, 0.4653], ["C", "4e", 0.3272, 0.7021, 0.955], ["C", "4e", 0.41, 0.0261, 0.3299], ["N", "4e", 0.1084, 0.2056, 0.4426], ["N", "4e", 0.2241, 0.6824, 0.4276], ["N", "4e", 0.3589, 0.0448, 0.2317]], "relaxed_in": "r²SCAN", "starting_structure": "a calculated one from the Open Quantum Materials Database"}, "values": {"net_doping_per_cm3": [1e+18, 1e+19, 1e+20, 1e+21], "seebeck_coefficient_microvolt_per_K": {"300 K": [-755, -556, -357, -154], "600 K": [-783, -585, -386, -182], "900 K": [-797, -598, -399, -196]}, "seebeck_coefficient_with_scattering_by_density_of_states_microvolt_per_K": {"300 K": [-744, -546, -347, -147], "600 K": [-782, -584, -385, -182], "900 K": [-805, -607, -408, -207]}, "seebeck_coefficient_by_axis_microvolt_per_K": {"best conducting": {"300 K": [-747, -548, -349, -143], "600 K": [-774, -576, -377, -172], "900 K": [-789, -590, -391, -187]}, "second": {"300 K": [null, null, null, null], "600 K": [null, null, null, null], "900 K": [null, null, null, null]}, "third": {"300 K": [-775, -577, -378, -179], "600 K": [-803, -604, -406, -202], "900 K": [-813, -614, -416, -212]}}, "conductivity_over_relaxation_time_1e18_per_ohm_m_s": {"300 K": [0.0014, 0.014, 0.13, 1.2], "600 K": [0.00072, 0.0072, 0.071, 0.64], "900 K": [0.00049, 0.0048, 0.048, 0.43]}, "conductivity_over_relaxation_time_by_axis_1e18_per_ohm_m_s": {"best conducting": {"300 K": [0.0025, 0.025, 0.25, 2.1], "600 K": [0.0012, 0.012, 0.12, 1.1], "900 K": [0.0008, 0.008, 0.079, 0.71]}, "second": {"300 K": [null, null, null, null], "600 K": [null, null, null, null], "900 K": [null, null, null, null]}, "third": {"300 K": [0.00064, 0.0064, 0.063, 0.57], "600 K": [0.0004, 0.004, 0.04, 0.37], "900 K": [0.00029, 0.0029, 0.029, 0.27]}}, "fermi_level_above_the_conduction_band_bottom_eV": {"300 K": [-0.19, -0.13, -0.07, 0.0], "600 K": [-0.42, -0.3, -0.18, -0.05], "900 K": [-0.66, -0.48, -0.3, -0.11]}, "conductivity_mass_in_electron_masses": {"300 K": [21, 21, 21, 24], "600 K": [39, 39, 40, 44], "900 K": [58, 58, 59, 65]}, "seebeck_mass_in_electron_masses": {"300 K": [7.6, 7.6, 7.4, 6.4], "600 K": [4.7, 4.7, 4.7, 4.1], "900 K": [3.5, 3.5, 3.4, 3.1]}, "highest_power_factor_over_relaxation_time_1e10_W_per_m_K2_s": {"300 K": 3.0, "600 K": 2.1, "900 K": 1.7}, "doping_at_that_power_factor_per_cm3": {"300 K": 6e+20, "600 K": 8e+20, "900 K": 9e+20}, "seebeck_coefficient_at_that_power_factor_microvolt_per_K": {"300 K": -199, "600 K": -203, "900 K": -202}, "gap_of_these_bands_eV": 7.09}, "ground_state": {"method": "r²SCAN", "program": "dft", "energy_above_hull_meV_per_atom": 1, "magnetic_order": "none"}, "notes_on_the_results": {"notes": ["The electrons are so heavy that they may hop rather than move in bands, which the calculation assumes.", "The bands are r²SCAN's, corrected by a fit to HSE06's own levels at 25 k-points. Near the edges the fit misses a point that is left out of it by about 2 meV, on average.", "The bands have a gap of 7.09 eV, against a gap of 5.78 eV in r²SCAN with spin–orbit coupling.", "Within 0.3 eV of their bottom, the conduction bands have minima at the zone-boundary point k = (0.5, 0, 0) (one valley), at the zone-boundary point k = (0.5, 0.5, 0) (one valley, 0.01 eV higher) and at the zone-boundary point k = (0, 0, 0.5) (one valley, 0.10 eV higher). Here k is in the reciprocal axes of the conventional cell. Valleys with a barrier of under 15 meV between them count as one. Where two bands cross, the interpolation can make the crossing look like a valley.", "The sums count the calculated bands' states within 1.2 eV of the band edges, with BoltzTraP2's limit on the Fermi function's argument (fd._FD_XMAX) set to 60. For the second set, our script finds the mean squared velocity at each energy in bins of 0.005 meV, on up to eight randomly shifted k-meshes.", "BoltzTraP2 interpolated the bands from 164 k-points that symmetry leaves distinct, and misses further points near the edges by about 1 meV. The crystal's lattice planes lie up to 11.2 Å apart, so each k-point near a band edge was put on a line of 16 across the zone, at right angles to those planes. As a check, the sums were repeated with lines of half as many, and with a Fourier series that is smoother from one line to the next, each time with other random shifts. That changes the given tables of Seebeck coefficients and conductivities by 4% or less, with a coefficient's size taken as at least 86 μV/K and at most 500. Any that it changes by over 5%, or doesn't give, is null, as is an axis's coefficient wherever its conductivity is. So is any mass or power factor that rests on one, or itself changes by over 10%, or whose best doping isn't settled."]}, "run_times": {"this_property": ["r²SCAN+SOC single point with band energies, 3 runs (32 atoms, 18 k-points): from 24 s (bands at 4 k-points) to 92 s (bands at 28 k-points) on 16 vCPUs, summing to 2.6 min.", "Gaussian-process model of a hybrid's correction to the bands, 3 runs: 1 s each on 4 vCPUs (Intel Xeon), summing to 3 s.", "HSE06+SOC single point with band energies, 3 runs (32 atoms, 6 k-points, light settings): from 90 s (bands at 3 k-points) to 3.3 min (bands at 9 k-points) on 32 vCPUs (Intel Xeon), summing to 7.6 min.", "r²SCAN+SOC single point with band energies, 3 runs (32 atoms, 18 k-points): from 3.2 min (bands at 50 k-points) to 3.7 min (bands at 49 k-points) on 16 vCPUs (Intel Xeon), summing to 10 min.", "BoltzTraP2, band interpolation and Boltzmann transport, 3 runs (32 atoms, 32 bands): from 20 s (84 irreducible k-points) to 23 s (164 irreducible k-points) on 4 vCPUs (AMD EPYC), summing to 65 s.", "BoltzTraP2, band interpolation and search for valleys (32 atoms, 32 bands, 22 irreducible k-points): 2 s on 4 vCPUs (AMD EPYC).", "Together these used 7.6 vCPU-hours."]}}